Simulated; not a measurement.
{"formula": "In3GaBi4", "space_group": "P-43m", "property": "plasma frequency and Fermi velocity", "method": {"name": "r²SCAN+rVV10", "program": "The DFT code and BoltzTraP2 26.3.1", "known_error": "In our tests on 28 metals, its plasma frequencies missed the measured ones by 13% in the median and were mostly too high, most of all in the magnets Fe and FeSn, at 1.7 and 2.6 times the measured."}, "notes": ["BoltzTraP2 interpolated the bands from 506 irreducible k-points. The sums over the Fermi surface are at 300 K, without spin–orbit coupling. The plasma frequency is Drude's, unscreened. All electrons are taken to have one mean free path λ, which isn't calculated. Correlations that make electrons heavier are left out."], "caution": "The crystal's structure or ground state is in some doubt; see the notes after the results.", "values": {"plasma_frequency_eV": 3.45, "rms_fermi_velocity_1e5_m_per_s": 5.33, "resistivity_times_mean_free_path_1e-16_ohm_m2": 24.4}, "structure": {"cell": {"a": 6.372}, "sites": [["In", "3c", 0, 0.5, 0.5], ["Ga", "1b", 0.5, 0.5, 0.5], ["Bi", "4e", 0.2095, 0.2095, 0.2095]], "relaxed_in": "r²SCAN+rVV10", "starting_structure": "a calculated one from the Alexandria database"}, "ground_state": {"method": "r²SCAN+rVV10", "program": "dft", "energy_above_hull_meV_per_atom": 85, "magnetic_order": "none"}, "notes_on_the_results": {"notes": ["On their own k-mesh, these sums have 0.52 states per eV and atom at the Fermi level.", "The remaining notes are on the crystal's structure and ground state.", "Spin–orbit coupling takes the ground state's density of states at the Fermi level from 0.55 to 0.31 per eV per atom. So large a change may come from a sharp peak, and is then unreliable."]}, "run_times": {"this_property": ["r²SCAN+rVV10 single point with band energies, 2 runs (8 atoms, 256 k-points): 13 s (bands at 20 k-points) and 21 s (bands at 44 k-points) on 4 vCPUs (AMD EPYC).", "r²SCAN+rVV10 single point with band energies, 7 runs (8 atoms, 256 k-points): from 12 s (bands at 91 k-points) to 40 s (bands at 320 k-points) on 16 vCPUs (AMD EPYC), summing to 2.7 min.", "BoltzTraP2, band interpolation and Boltzmann transport, 5 runs (8 atoms, 5 bands): from 6 s (20 irreducible k-points) to 10 s (506 irreducible k-points) on 4 vCPUs (AMD EPYC), summing to 36 s.", "Together these used 48 vCPU-minutes."]}}